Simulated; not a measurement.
{"formula": "Y4ScAg", "space_group": "P4/mmm", "property": "orbital make-up of the electronic states", "method": {"name": "r²SCAN, with Löwdin's projections of the states", "program": "our DFT code", "known_error": "In our tests on 61 crystals, our DFT code and VASP agreed within 0.05 eV on a centre and 1 point on a share nine times in ten, but another choice of orbitals often changes a share by 10 to 60% of itself, and typically moves a centre by 0.1 eV, or by 0.3 for an early metal's d and 0.7 for a metal's p."}, "notes": ["Our DFT code projects the states on free atoms' orbitals, made orthogonal by Löwdin's method, and our own script averages over energy, so counts and shares are approximate.", "A shell's centre is the mean energy of the middle 80% of its filled states, over all its element's atoms, and its marks are the means around their 10% and 90% points. Its count includes its share of the bonds, so a formally empty shell has one too.", "Energies are from the Fermi level, and states are counted down to −12 eV, or −17 for Y 4d and Sc 3d. A shell may have gaps between its marks, so its centre is a mean and needn't be a level. Weight in a distant band can pull a mark far out, and the centre too.", "Densities of states are of both spins, and are converged to about 5%, except beside narrow peaks and in dips. Those at the Fermi level are averaged over about 0.1 eV, so beside a steep edge they take in its tail.", "The rest of the states lies in shells that aren't named, such as most elements' outer s, or in no orbital, as between the atoms. Most metals' empty p shells aren't projected on, so their neighbours' counts and shares take in part of that weight.", "The d shells of Y and Sc are wide enough to take in part of the neighbours' states, so their weight in the filled states and at the Fermi level can be too high.", "The remaining notes are on the crystal's structure and ground state.", "r²SCAN can give a metal moments that are too large, or that the real one lacks, and can choose the wrong order."], "structure": {"cell": {"a": 3.637, "c": 13.104}, "sites": [["Y", "2g", 0, 0, 0.3614], ["Y", "2h", 0.5, 0.5, 0.1737], ["Sc", "1a", 0, 0, 0], ["Ag", "1d", 0.5, 0.5, 0.5]], "relaxed_in": "r²SCAN", "starting_structure": "a calculated one from the Alexandria database"}, "values": {"filled_shells": {"Y 4d": {"electrons_per_atom": 2.1, "centre_eV": -1.03, "lower_mark_eV": -3.0, "upper_mark_eV": -0.2}, "Sc 3d": {"electrons_per_atom": 1.7, "centre_eV": -0.79, "lower_mark_eV": -1.8, "upper_mark_eV": -0.2}, "Ag 4d": {"electrons_per_atom": 9.7, "centre_eV": -5.17, "lower_mark_eV": -5.4, "upper_mark_eV": -4.8}}, "states_at_the_fermi_level_per_eV_per_atom": 0.99, "mean_states_per_eV_per_atom_in_ranges_from_the_fermi_level": {"−1.5 to 0 eV": 1.04, "−0.3 to 0 eV": 1.05, "0 to 0.3 eV": 0.89, "0 to 1.5 eV": 1.27}, "shares_at_the_fermi_level_percent": {"Y 4d": 62, "Sc 3d": 16, "Ag 4d": 1, "the rest": 21}, "states_at_the_fermi_level_per_eV_per_atom_of_its_element": {"Y 4d": 0.92, "Sc 3d": 0.98, "Ag 4d": 0.049}}, "ground_state": {"method": "r²SCAN", "program": "our DFT code", "energy_above_hull_meV_per_atom": 55, "magnetic_order": "ferrimagnetic"}, "notes_on_the_results": {"notes": ["Within 1.5 eV of the Fermi level the density of states, per eV and atom and averaged over about 0.1 eV, is highest (2.08) at +1.15 eV. Within 1.5 eV of the Fermi level it is lowest (0.75) at the lower end of that range."]}, "run_times": {"this_property": ["Our DFT code, r²SCAN single point with density of states (6 atoms, 300 k-points, 1,620-point k-mesh for the density of states, spin-polarised): 31 s on 16 vCPUs (AMD EPYC)."]}}